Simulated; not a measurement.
{"formula": "Rb3ScF6", "space_group": "Fm-3m", "property": "Seebeck coefficient against doping and temperature", "of": {"carriers": "holes"}, "method": {"name": "Boltzmann equation at a constant relaxation time, on r²SCAN's bands with spin–orbit coupling", "program": "The DFT code and BoltzTraP2 26.3.1", "known_error": "In our only tests with gaps over 1 eV in r²SCAN, on three oxides and TiCoSb, whose gaps reach 2.2 eV, it fell short of all 14 measured coefficients, typically by a third."}, "notes": ["BoltzTraP2 interpolated the bands from 40 k-points that symmetry leaves distinct, and misses further points near the edges by about 1 meV.", "Each mass is that of one parabolic band with as many holes and the same conductivity or Seebeck coefficient.", "While one sign of carrier conducts, the coefficient depends on how the relaxation time changes with energy, and not on its length. The second set of values has scattering in proportion to the density of states, which in doped crystals missed measurements by more, nearly always falling short, and sometimes had the wrong sign.", "Doping only moves the Fermi level in the static crystal's bands, which is crude at 10²¹ per cm³. Phonon drag and polarons are left out, and whether the crystal can be so doped or so heated isn't calculated.", "The remaining notes are on the crystal's structure and ground state.", "The gap of a halide in r²SCAN is typically 25 to 35% too narrow, by our tests."], "caution": "Some of these results are doubtful; see the notes after them.", "structure": {"cell": {"a": 9.254}, "sites": [["Rb", "4a", 0, 0, 0], ["Rb", "8c", 0.25, 0.25, 0.25], ["Sc", "4b", 0.5, 0.5, 0.5], ["F", "24e", 0.2828, 0, 0]], "relaxed_in": "r²SCAN", "starting_structure": "a calculated one from the Open Quantum Materials Database"}, "values": {"net_doping_per_cm3": [1e+18, 1e+19, 1e+20, 1e+21], "seebeck_coefficient_microvolt_per_K": {"300 K": [867, 669, 470, 272], "600 K": [936, 738, 539, 342], "900 K": [971, 773, 574, 376]}, "seebeck_coefficient_with_scattering_by_density_of_states_microvolt_per_K": {"300 K": [845, 647, 449, 255], "600 K": [956, 758, 560, 364], "900 K": [1002, 804, 606, 408]}, "conductivity_over_relaxation_time_1e18_per_ohm_m_s": {"300 K": [0.0018, 0.018, 0.18, 1.7], "600 K": [0.0013, 0.013, 0.13, 1.3], "900 K": [0.0012, 0.012, 0.12, 1.2]}, "fermi_level_below_the_valence_band_top_eV": {"300 K": [-0.21, -0.15, -0.09, -0.03], "600 K": [-0.47, -0.35, -0.23, -0.11], "900 K": [-0.73, -0.55, -0.38, -0.19]}, "conductivity_mass_in_electron_masses": {"300 K": [16, 16, 16, 16], "600 K": [21, 21, 21, 22], "900 K": [24, 24, 24, 24]}, "seebeck_mass_in_electron_masses": {"300 K": [18, 18, 18, 18], "600 K": [15, 15, 15, 15], "900 K": [13, 13, 13, 13]}, "highest_power_factor_over_relaxation_time_1e10_W_per_m_K2_s": {"300 K": 13, "600 K": 15, "900 K": 17}, "doping_at_that_power_factor_per_cm3": {"300 K": 1e+21, "600 K": 1e+21, "900 K": 1e+21}, "seebeck_coefficient_at_that_power_factor_microvolt_per_K": {"300 K": 272, "600 K": 342, "900 K": 376}, "gap_of_these_bands_eV": 7.06}, "ground_state": {"method": "r²SCAN", "program": "dft", "energy_above_hull_meV_per_atom": 30, "magnetic_order": "none"}, "notes_on_the_results": {"notes": ["The holes are so heavy that they may hop rather than move in bands, which the calculation assumes.", "The bands have a gap of 7.06 eV, against a gap of 7.07 eV without spin–orbit coupling.", "Within 0.3 eV of their top, the valence bands have maxima at Γ (one valley, shared by 2 bands), at Γ (one valley, 0.03 eV lower), at Γ (one valley, shared by 2 bands, 0.12 eV lower), at W (6 valleys, 0.19 eV lower) and further off at other points. Valleys with a barrier of under 15 meV between them count as one.", "The highest power factor is sought among the dopings of 10¹⁷ to 10²¹ per cm³ that give the coefficient the carriers' own sign, and leave the Fermi level within 0.5 eV of the gap. At 300, 600 and 900 K it is still rising at one of those limits.", "The remaining notes are on the crystal's structure and ground state.", "The crystal lies 30 meV per atom above another structure of this formula, one built by analogy with a form of Na₃ScF₆, in space group P2_1/c."]}, "run_times": {"this_property": ["r²SCAN+SOC single point with band energies, 2 runs (10 atoms, 4×4×4 k-mesh): 4 s (bands at 16 k-points) and 9 s (bands at 45 k-points) on 16 vCPUs (Intel Xeon).", "r²SCAN+SOC single point with band energies (10 atoms, 4×4×4 k-mesh, bands at 7 k-points): 13 s on 4 vCPUs (AMD EPYC).", "BoltzTraP2, band interpolation and Boltzmann transport (10 atoms, 17 bands, 40 irreducible k-points): 13 s on 4 vCPUs (AMD EPYC).", "BoltzTraP2, band interpolation and search for valleys (10 atoms, 17 bands, 40 irreducible k-points): 5 s on 4 vCPUs (AMD EPYC).", "Together these used 5.5 vCPU-minutes."]}}